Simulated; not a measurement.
{"formula": "Sr2Bi2O5", "space_group": "Pnma", "property": "a calculation that gave no result", "of": {"calculation": "a search for hops in a learned potential", "settings": {"ion": "O", "by": "interstitial"}}, "method": {"name": "a search for hops in a learned potential, for the crystal as relaxed in r²SCAN", "program": "UPET 0.3.1, and the DFT code"}, "caution": "The crystal's structure or ground state is in some doubt; see the notes after the results.", "structure": {"cell": {"a": 14.385, "b": 6.185, "c": 7.671}, "sites": [["Sr", "4c", 0.0533, 0.25, 0.1233], ["Sr", "4c", 0.0661, 0.25, 0.6267], ["Bi", "4c", 0.3089, 0.25, 0.369], ["Bi", "4c", 0.3161, 0.25, 0.8836], ["O", "4c", 0.258, 0.25, 0.6282], ["O", "8d", 0.0864, 0.5102, 0.3674], ["O", "8d", 0.0929, 0.511, 0.882]], "relaxed_in": "r²SCAN", "starting_structure": "a calculated one from the Materials Project"}, "ground_state": {"method": "r²SCAN", "program": "dft", "energy_above_hull_meV_per_atom": 0, "magnetic_order": "none"}, "notes_on_the_results": {"notes": ["No barrier is given for interstitial O, since the search in the learned potential failed to reach the saddle of a hop that may decide the barrier, and a second search, in PET-OMat, gave no sound path either. So DFT had no sound path to calculate. The search ran in the learned potential PET-MAD, in a supercell of 72 atoms that repeats every 9.9 Å, with the crystal's lattice held. The interstitial and its saddles were then relaxed again in a cell of 288 atoms (19.0 Å), whose energies are given. The potential has no notion of charge. The interstitial can rest in several forms. Form A is at (0.25, 0.25, 0.08), with 1 Bi at 1.98 Å, 1 more Bi at 2.44 Å and 1 Sr at 2.68 Å. Form B, which is 0.55 eV higher, is at (0.13, 0.53, 0.26), with 1 Bi at 2.09 Å and 1 O at 1.47 Å. Form C, which is 0.56 eV higher, is at (0.41, 0.10, 0.22), with 1 O at 1.52 Å. Form D, which is 0.58 eV higher, is at (0.42, 0.10, 0.03), with 1 O at 1.52 Å. Form E, which is 0.60 eV higher, is at (0.36, 0.02, 0.49), with 1 Bi at 2.10 Å and 1 O at 1.47 Å. Form F, which is 0.77 eV higher, is at (0.35, 0.01, 0.29), with 1 Bi at 2.14 Å and 1 O at 1.45 Å. Form G, which is 0.81 eV higher, is at (0.20, 0.59, 0.17), with 1 Bi at 2.14 Å and 1 O at 1.46 Å. Form H, which is 0.84 eV higher, is at (0.25, 0.14, 0.58), with 1 Bi at 2.19 Å and 1 O at 1.46 Å. Energies are counted from the interstitial's lowest form. The interstitial's lowest hops are one from form B to form D, in which 2 atoms move together, by 1.39 and 1.03 Å, with its saddle at 0.59 eV; one from form C to form E, in which 2 atoms move together, by 1.37 and 1.09 Å, at 0.63 eV; one from form E to form F, in which 2 atoms move together, by 1.10 and 1.09 Å, at 0.88 eV; one from form G to form H, in which 2 atoms move together, by 1.20 and 0.77 Å, at 0.91 eV; one from form H to form H, in which 2 atoms move together, by 0.77 and 0.77 Å, at 0.92 eV. Of 80 candidate hops, 21 were followed to a saddle. As the potential relaxes them, without DFT, the hops that it followed to a saddle cross the crystal along b at 1.44 eV, which is at best an upper limit. That figure doesn't count as a value. Halfway along, and roughly relaxed by the potential in the smaller cell, one hop whose saddle wasn't reached lies at 0.63 eV. The search broke down there, so that is no result. Every barrier, place, length and energy here, but the perfect crystal's, comes from structures that the learned potential relaxed and DFT didn't. Fixed settings of the search for hops, unless a run says otherwise: BFGS relaxes the defect's forms to 0.015 eV/Å or for 150 steps, whichever comes first. A band starts with 5 to 9 images between its ends, and has springs of 1 eV/Å² and the improved tangent. FIRE moves it to 0.3 eV/Å or for 25 steps, and then, with its top image climbing and looser limits for the others, to 0.04 eV/Å or for 80 steps. A band that passes a resting place is split there. A top image that hasn't settled is then moved on its own, by BFGS. A hop is given up if its ends relax to other places, if over 0.12 eV/Å is left on its top image, or if an atom jumps over 2.2 Å between images. In a larger cell BFGS relaxes each form and saddle to 0.01 eV/Å or for 110 steps, with a saddle kept from moving along its band. Any band still running 120 minutes into the search is stopped, and so is any relaxation at 180 minutes. Within one search, any second potential only recalculates the energies, with no atom moved, and its figures aren't given here.", "The remaining notes are on the crystal's structure and ground state.", "Learned potentials relaxed some other structures of this formula and put them higher, and DFT didn't calculate them, so one may still be lower.", "Without spin–orbit coupling, a wide gap in r²SCAN of an oxide of Bi is typically within about 10% of the measured edge of absorption."]}, "run_times": {"this_calculation": ["The learned potential PET-MAD, relaxations and nudged elastic bands for an interstitial's hops (73 atoms, at least 21 paths, minima and saddles relaxed again with 289 atoms): 2.2 h on 16 vCPUs (AMD EPYC).", "The learned potential PET-OMat, relaxations and nudged elastic bands for an interstitial's hops (73 atoms, at least 21 paths, minima and saddles relaxed again with 289 atoms): 2.0 h on 16 vCPUs (AMD EPYC).", "Together these used 67 vCPU-hours."]}}